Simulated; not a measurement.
{"material": "HfO2 with Y on 12.5% of the cation sites and compensating vacancies on 3.12% of the O sites, with the dopants filling adjacent cation planes in turn, normal to the polar phase's a axis, stress-free", "wanted": "its permittivity, stiffness and piezoelectric constants", "series": ["HfO2 with 4 Y on cation sites and 2 anion vacancies, in a cell of 32 formula units, stress-free: the dopants' arrangement changes", "HfO2 with 4 X on cation sites and 2 anion vacancies, in a cell of 32 formula units, with the dopants filling adjacent cation planes in turn, normal to the polar phase's a axis, stress-free: the element X changes"], "method": "Plane-wave PAW DFT in our DFT code, at 0 K, in a neutral periodic cell of 32 formula units, Hf28Y4O62, with a smooth cutoff centred at 570 eV (510 in HSE06). Structures were searched with the learned potential PET-MAD, and relaxed on the forces of r²SCAN+rVV10. Vacancies and guest anions are on the lowest sites that a search of each stress-free phase found. The search for the tetragonal phase leans against forms in which Hf and Zr lose their eighth bond, so such a form can lie lower. The cell's edges are relaxed and its angles held, but for the monoclinic one. Values in r²SCAN, PBEsol, LDA and HSE06 are each relaxed again in that functional, on its own lattice. Gaps are between the last filled and the first empty level on four k-points that include Γ, after a search for lower electronic states. Optical permittivities and Born charges are by perturbation theory, on k-points that our DFT code refines. The ions' harmonic response, the stiffness and the Berry phases are by finite differences on the k-point (¼, ¼, ¼), and in HSE06 on those four points.", "definitions": "Permittivities are relative and at fixed strain, stiffnesses are at fixed field, and piezoelectric constants are the proper ones. All are those of one domain, with no part from moving walls, hopping defects or a change of phase. Axes 1, 2 and 3 are x, y and z, which lie along or near each cell's a, b and c. In the polar phase a is the long axis, and c points along the polarisation as counted from the fluorite structure. The tetragonal phase has a cell like the fluorite's, and its fourfold axis is that of its largest shift, which is usually a. d33f is along c, with the plane across it clamped. A mean is a third of the trace. The effective polar frequency is that at which one vibration with all the Born charges' strength would give the ions' part of the permittivity. The shifts are means along axis 3, for a field or a strain along it, and linearity is tested only there. Coordinations are Hoppe's effective ones.", "known_errors": ["Mean errors of r²SCAN+rVV10 against measurements at room temperature, with marks that were set beforehand: monoclinic and polar fluorites' static permittivity, 17% on 4 values (mark 25%); bulk yttria-stabilised zirconia's static permittivity, 21% on 4 values (mark 20%) and 44% on 1 change with doping, which misses; doped tetragonal and cubic films' static permittivity, 41% on 6 values (mark 25%), which misses; yttria-stabilised zirconia's optical permittivity, 9% on 1 value (mark 10%).", "For HfO2 and its alloys alone, the sizes were off by these amounts: static permittivity −31 to +145% (8 values).", "For ZrO2 and its alloys alone, the sizes were off by these amounts: static permittivity −11 to +27% (6 values); optical permittivity +9% (1 value).", "Laboratories differ by up to about half on these permittivities. Stiffnesses, piezoelectric constants, strained films and uncompensated vacancies weren't checked against measurements.", "Against denser k-meshes, in one or two doped cells, the semilocal permittivities, stiffnesses and e33 moved by 0.2% at most, and the shears' e by under 2%, but the one k-point splits tetragonal HfO2's two equal principal values by up to 6%.", "In 16 polar cells VASP, along our DFT code's patterns of shifts, differed on average by 2.9% in the ions' part of ε33, 3.7% in e33 and 0.6% in C33.", "In 3 doped hafnias, the standard deviation between two or three quasi-random arrangements was 0 to 2% in the monoclinic phase's mean static permittivity, 1 to 5% in the polar one's, 18 to 39% in the tetragonal one's and 7 to 43% in e33.", "In 5 doped zirconias, the standard deviation between two or three quasi-random arrangements was 0 to 1% in the monoclinic phase's mean static permittivity, 1 to 10% in the polar one's, 2 to 7% in the tetragonal one's and 3 to 32% in e33."], "doubts": ["Some of these results are doubtful; see the notes after them."], "phases": {"polar orthorhombic (Pca2₁)": {"mean_static_permittivity": {"r²SCAN+rVV10": 22.3, "r²SCAN": 22.8, "PBEsol": 23.5, "LDA": 22.7, "HSE06": 22.1}, "static_permittivity_11_22_33": {"r²SCAN+rVV10": [19.0, 22.4, 25.3], "r²SCAN": [19.6, 23.2, 25.5], "PBEsol": [20.3, 24.1, 26.0], "LDA": [19.4, 23.0, 25.7], "HSE06": [18.9, 22.3, 25.1]}, "mean_optical_permittivity": {"r²SCAN+rVV10": 4.59, "r²SCAN": 4.57, "PBEsol": 4.98, "LDA": 5.0, "HSE06": 4.29}, "e33_C_per_m2": {"r²SCAN+rVV10": -1.2, "r²SCAN": -1.01, "PBEsol": -1.08, "LDA": -1.22, "HSE06": -0.9}, "e31_C_per_m2": {"r²SCAN+rVV10": -0.62, "r²SCAN": -0.81, "PBEsol": -0.59, "LDA": -0.23, "HSE06": -0.75}, "e32_C_per_m2": {"r²SCAN+rVV10": -1.28, "r²SCAN": -1.23, "PBEsol": -1.2, "LDA": -1.21, "HSE06": -1.13}, "e15_C_per_m2": {"r²SCAN+rVV10": -0.03, "r²SCAN": -0.07, "PBEsol": -0.04, "LDA": 0.04, "HSE06": -0.06}, "e24_C_per_m2": {"r²SCAN+rVV10": 0.76, "r²SCAN": 0.74, "PBEsol": 0.77, "LDA": 0.85, "HSE06": 0.68}, "d33_pm_per_V": {"r²SCAN+rVV10": -2.3, "r²SCAN": -1.6, "PBEsol": -2.1, "LDA": -2.7, "HSE06": -1.3}, "d31_pm_per_V": {"r²SCAN+rVV10": 0.4, "r²SCAN": -0.5, "PBEsol": 0.3, "LDA": 1.9, "HSE06": -0.6}, "d32_pm_per_V": {"r²SCAN+rVV10": -2.8, "r²SCAN": -2.5, "PBEsol": -2.7, "LDA": -3.0, "HSE06": -2.3}, "d15_pm_per_V": {"r²SCAN+rVV10": -0.3, "r²SCAN": -0.9, "PBEsol": -0.5, "LDA": 0.7, "HSE06": -0.8}, "d24_pm_per_V": {"r²SCAN+rVV10": 9.9, "r²SCAN": 9.7, "PBEsol": 10.7, "LDA": 11.5, "HSE06": 8.8}, "d33f_pm_per_V": {"r²SCAN+rVV10": -3.05, "r²SCAN": -2.55, "PBEsol": -2.85, "LDA": -3.07, "HSE06": -2.21}, "C11_C22_C33_GPa": {"r²SCAN+rVV10": [376, 395, 388], "r²SCAN": [362, 392, 388], "PBEsol": [358, 377, 372], "LDA": [384, 399, 390], "HSE06": [358, 399, 395]}, "C23_C13_C12_GPa": {"r²SCAN+rVV10": [132, 122, 153], "r²SCAN": [130, 114, 145], "PBEsol": [129, 119, 148], "LDA": [139, 134, 165], "HSE06": [131, 110, 142]}, "C44_C55_C66_GPa": {"r²SCAN+rVV10": [77, 74, 102], "r²SCAN": [76, 71, 100], "PBEsol": [72, 69, 98], "LDA": [75, 75, 104], "HSE06": [78, 69, 100]}, "Hill_bulk_and_shear_moduli_GPa": {"r²SCAN+rVV10": [218, 98], "r²SCAN": [213, 96], "PBEsol": [211, 92], "LDA": [227, 97], "HSE06": [212, 97]}, "gap_eV": {"r²SCAN+rVV10": 4.42, "r²SCAN": 4.47, "PBEsol": 3.9, "LDA": 3.89, "HSE06": 5.57}, "lattice_constants_A": {"r²SCAN+rVV10": [5.238, 5.074, 5.088], "r²SCAN": [5.253, 5.085, 5.103], "PBEsol": [5.234, 5.071, 5.086], "LDA": [5.186, 5.031, 5.042], "HSE06": [5.25, 5.088, 5.104]}, "what_explains_them_in_r²SCAN+rVV10": {"volume_per_cation_site_A3": 33.81, "density_g_per_cm3": 9.74, "by_element": {"Y": {"coordination": 6.3, "bond_A": 2.268, "bader_charge_e": 2.24, "mean_born_charge_e": 3.97, "shift_against_O_pm_per_MV_per_cm": 1.5, "shift_against_O_pm_per_percent_of_strain": -1.95}, "Hf": {"coordination": 6.6, "bond_A": 2.126, "bader_charge_e": 2.72, "mean_born_charge_e": 5.14, "shift_against_O_pm_per_MV_per_cm": 0.85, "shift_against_O_pm_per_percent_of_strain": -0.8}, "O": {"coordination": 3.4, "bond_A": 2.136, "bader_charge_e": -1.37, "mean_born_charge_e": -2.58}}, "largest_shear_stress_that_the_held_shape_leaves_GPa": 0.8, "anions'_mean_polar_shift_A": 0.241, "vacancies'_and_guest_anions'_sites": [{"what": "anion vacancy", "bonded_sites": ["Hf", "Hf", "Y"], "nearest_dopant_A": 2.1, "nearest_vacancy_A": 3.0}, {"what": "anion vacancy", "bonded_sites": ["Hf", "Hf", "Hf"], "nearest_dopant_A": 3.7, "nearest_vacancy_A": 3.0}], "effective_polar_frequency_per_cm": 289, "ions'_part_of_the_permittivity_33": {"linear": 20.8, "between fields of ±1 MV/cm": 20.9}, "with_the_ions_clamped": {"e33_C_per_m2": 0.5, "C33_GPa": 436}, "ions'_part_of_e33_C_per_m2": {"linear": -1.7, "between strains of ±0.5%": -1.7}}}, "tetragonal (P4₂/nmc)": {"mean_static_permittivity": {"r²SCAN+rVV10": 30.2, "r²SCAN": 29.9, "PBEsol": 30.6, "LDA": 38.7, "HSE06": 28.2}, "static_permittivity's_principal_values": {"r²SCAN+rVV10": [21.7, 28.8, 40.1], "r²SCAN": [22.0, 29.8, 37.9], "PBEsol": [23.1, 30.0, 38.7], "LDA": [22.6, 30.5, 63.0], "HSE06": [21.5, 28.2, 35.0]}, "mean_optical_permittivity": {"r²SCAN+rVV10": 4.62, "r²SCAN": 4.59, "PBEsol": 5.01, "LDA": 5.04, "HSE06": 4.32}, "Hill_bulk_and_shear_moduli_GPa": {"r²SCAN+rVV10": [214, 87]}, "gap_eV": {"r²SCAN+rVV10": 4.82, "r²SCAN": 4.82, "PBEsol": 4.27, "LDA": 4.28, "HSE06": 6.0}, "lattice_constants_A": {"r²SCAN+rVV10": [5.113, 5.082, 5.152], "r²SCAN": [5.125, 5.094, 5.17], "PBEsol": [5.109, 5.079, 5.146], "LDA": [5.065, 5.036, 5.094], "HSE06": [5.124, 5.094, 5.164]}, "share_of_Hf_and_Zr_with_eight_bonds_of_those_that_vacancies_allow": {"r²SCAN+rVV10": 0.43, "r²SCAN": 0.38, "PBEsol": 0.38, "LDA": 0.52, "HSE06": 0.38}, "what_explains_them_in_r²SCAN+rVV10": {"volume_per_cation_site_A3": 33.46, "density_g_per_cm3": 9.839, "by_element": {"Y": {"coordination": 7.2, "bond_A": 2.313, "bader_charge_e": 2.26, "mean_born_charge_e": 3.97, "shift_against_O_pm_per_MV_per_cm": 0.79}, "Hf": {"coordination": 6.7, "bond_A": 2.136, "bader_charge_e": 2.73, "mean_born_charge_e": 5.18, "shift_against_O_pm_per_MV_per_cm": 0.67}, "O": {"coordination": 3.5, "bond_A": 2.152, "bader_charge_e": -1.38, "mean_born_charge_e": -2.6}}, "largest_shear_stress_that_the_held_shape_leaves_GPa": 0.7, "anions'_mean_tetragonal_shift_along_a_b_c_A": [0.07, 0.03, 0.17], "vacancies'_and_guest_anions'_sites": [{"what": "anion vacancy", "bonded_sites": ["Hf", "Hf", "Hf", "Y"], "nearest_dopant_A": 2.1, "nearest_vacancy_A": 3.3}, {"what": "anion vacancy", "bonded_sites": ["Hf", "Hf", "Hf", "Y"], "nearest_dopant_A": 2.1, "nearest_vacancy_A": 3.3}], "effective_polar_frequency_per_cm": 241, "ions'_part_of_the_permittivity_33": {"linear": 17.2, "between fields of ±1 MV/cm": 17.3}}}, "monoclinic (P2₁/c)": {"mean_static_permittivity": {"r²SCAN+rVV10": 16.8, "r²SCAN": 17.2, "PBEsol": 17.7, "LDA": 16.9, "HSE06": 16.6}, "static_permittivity's_principal_values": {"r²SCAN+rVV10": [14.2, 17.6, 18.7], "r²SCAN": [14.6, 18.0, 19.2], "PBEsol": [14.9, 18.4, 19.8], "LDA": [14.2, 17.6, 18.9], "HSE06": [14.2, 17.2, 18.4]}, "mean_optical_permittivity": {"r²SCAN+rVV10": 4.45, "r²SCAN": 4.42, "PBEsol": 4.8, "LDA": 4.83, "HSE06": 4.14}, "Hill_bulk_and_shear_moduli_GPa": {"r²SCAN+rVV10": [192, 93]}, "gap_eV": {"r²SCAN+rVV10": 4.09, "r²SCAN": 4.19, "PBEsol": 3.7, "LDA": 3.62, "HSE06": 5.32}, "lattice_constants_A": {"r²SCAN+rVV10": [5.307, 5.145, 5.189], "r²SCAN": [5.332, 5.165, 5.194], "PBEsol": [5.309, 5.147, 5.187], "LDA": [5.255, 5.1, 5.149], "HSE06": [5.336, 5.174, 5.19]}, "what_explains_them_in_r²SCAN+rVV10": {"angles_deg": [90.0, 90.0, 98.9], "volume_per_cation_site_A3": 35.0, "density_g_per_cm3": 9.409, "by_element": {"Y": {"coordination": 6.3, "bond_A": 2.25, "bader_charge_e": 2.23, "mean_born_charge_e": 3.86, "shift_against_O_pm_per_MV_per_cm": 0.57}, "Hf": {"coordination": 6.5, "bond_A": 2.121, "bader_charge_e": 2.72, "mean_born_charge_e": 5.07, "shift_against_O_pm_per_MV_per_cm": 0.51}, "O": {"coordination": 3.4, "bond_A": 2.133, "bader_charge_e": -1.37, "mean_born_charge_e": -2.54}}, "largest_shear_stress_that_the_held_shape_leaves_GPa": 0.5, "vacancies'_and_guest_anions'_sites": [{"what": "anion vacancy", "bonded_sites": ["Hf", "Hf", "Hf"], "nearest_dopant_A": 4.3, "nearest_vacancy_A": 5.6}, {"what": "anion vacancy", "bonded_sites": ["Hf", "Y", "Y"], "nearest_dopant_A": 2.0, "nearest_vacancy_A": 5.6}], "effective_polar_frequency_per_cm": 339, "ions'_part_of_the_permittivity_33": {"linear": 13.0, "between fields of ±1 MV/cm": 13.0}}}}, "changes": {"from": "HfO2 with Y on 12.5% of the cation sites and compensating vacancies on 3.12% of the O sites, stress-free", "the polar phase's mean static permittivity": {"r²SCAN+rVV10": 0.3, "r²SCAN": 0.6, "PBEsol": -0.1, "LDA": 0.0, "HSE06": 0.3, "methods_agree_on_the_sign": "too close to tell"}, "the polar phase's e33, in C/m²": {"r²SCAN+rVV10": -0.49, "r²SCAN": -0.34, "PBEsol": -0.47, "LDA": -0.45, "HSE06": -0.32, "methods_agree_on_the_sign": "yes"}, "the polar phase's d33 with its plane clamped, in pm/V": {"r²SCAN+rVV10": -1.46, "r²SCAN": -0.94, "PBEsol": -1.55, "LDA": -1.31, "HSE06": -0.91, "methods_agree_on_the_sign": "yes"}, "the tetragonal phase's mean static permittivity": {"HSE06": 0.0, "methods_agree_on_the_sign": "no", "note": "In at least one method the other case's tetragonal cell is far from its pure phase and is stable only as it's held."}, "the monoclinic phase's mean static permittivity": {"r²SCAN+rVV10": -0.3, "r²SCAN": -0.3, "PBEsol": -0.3, "LDA": -0.3, "HSE06": -0.2, "methods_agree_on_the_sign": "too close to tell"}}, "r²SCAN+rVV10_structure_of_the_polar_phase": {"cell_A": [[10.475, 0.0, 0.0], [0.0, 10.148, 0.0], [0.0, 0.0, 10.177]], "fractional_positions": {"Y": "0.9900 0.9955 0.9903; 0.9954 0.9924 0.4998; 0.0104 0.7564 0.7426; 0.0055 0.2563 0.2480", "Hf": "0.0224 0.7583 0.2466; 0.9876 0.4924 0.9980; 0.9861 0.4945 0.4957; 0.0177 0.2601 0.7493; 0.7514 0.9835 0.7595; 0.7686 0.9726 0.2498; 0.7331 0.7584 0.0002; 0.7354 0.7596 0.5039; 0.7680 0.4901 0.7552; 0.7688 0.5026 0.2411; 0.7358 0.2615 0.0113; 0.7402 0.2705 0.5009; 0.4852 0.9936 0.0037; 0.4859 0.9909 0.5071; 0.5141 0.7538 0.7504; 0.5155 0.7564 0.2525; 0.4834 0.4959 0.9993; 0.4828 0.4891 0.5005; 0.5200 0.2585 0.7555; 0.4958 0.2630 0.2412; 0.2679 0.9870 0.7525; 0.2693 0.9881 0.2521; 0.2346 0.7584 0.9960; 0.2374 0.7572 0.4984; 0.2676 0.4895 0.7513; 0.2614 0.4931 0.2488; 0.2312 0.2602 0.9990; 0.2314 0.2604 0.5015", "O": "0.8536 0.8605 0.8759; 0.8625 0.8768 0.6196; 0.8746 0.8502 0.3689; 0.8791 0.8541 0.1274; 0.9315 0.5761 0.8235; 0.8233 0.5975 0.5794; 0.9380 0.5917 0.3137; 0.8185 0.5955 0.0682; 0.8670 0.3452 0.8757; 0.8787 0.3527 0.6230; 0.8547 0.3762 0.3757; 0.8778 0.3695 0.1198; 0.9189 0.0911 0.7808; 0.8238 0.1137 0.3965; 0.8301 0.1121 0.1165; 0.6107 0.8889 0.8784; 0.6271 0.8882 0.6289; 0.6212 0.8969 0.3772; 0.6342 0.8923 0.1260; 0.6824 0.6571 0.8226; 0.5691 0.6564 0.5690; 0.6833 0.6593 0.3249; 0.5689 0.6583 0.0752; 0.6195 0.3911 0.8800; 0.6315 0.3969 0.6276; 0.6095 0.3566 0.3788; 0.6279 0.3955 0.1308; 0.6778 0.1507 0.8463; 0.6056 0.1415 0.5868; 0.5790 0.1513 0.0943; 0.3717 0.8542 0.8766; 0.3856 0.8535 0.6260; 0.3742 0.8569 0.3768; 0.3894 0.8587 0.1262; 0.4374 0.5860 0.8206; 0.3215 0.5874 0.5708; 0.4393 0.5847 0.3202; 0.3207 0.5932 0.0704; 0.3711 0.3534 0.8725; 0.3882 0.3496 0.6223; 0.3592 0.3567 0.3710; 0.3791 0.3603 0.1197; 0.4331 0.0923 0.8274; 0.3274 0.0951 0.5749; 0.4470 0.0947 0.3319; 0.3278 0.0999 0.0832; 0.1298 0.8926 0.8711; 0.1458 0.8934 0.6214; 0.1253 0.8884 0.3685; 0.1427 0.8926 0.1262; 0.1893 0.6512 0.8238; 0.0703 0.6625 0.5497; 0.1914 0.6622 0.3139; 0.0663 0.6633 0.0655; 0.1204 0.3923 0.8759; 0.1326 0.4021 0.6276; 0.1190 0.3989 0.3782; 0.1342 0.4013 0.1234; 0.1790 0.1555 0.8204; 0.0642 0.1782 0.5687; 0.1764 0.1439 0.3347; 0.0768 0.1677 0.0667"}}, "notes_on_the_results": {"doubts": ["In every method the tetragonal cell has distorted with the cell's own period, and only 38 to 52% of the Hf and Zr that could have eight bonds keep them. That can halve its permittivity."]}, "run_times": ["one phase's search with PET-MAD, and its r²SCAN+rVV10 relaxations in our DFT code, 6 runs (94 atoms): 729 to 4,065 s each on 8 vCPUs (AMD EPYC, Intel Xeon).", "r²SCAN+rVV10 relaxations and responses to fields and strains, for 3 phases, in our DFT code (94 atoms): 6,107 s on 8 vCPUs (AMD EPYC).", "the phases relaxed again in r²SCAN, in our DFT code, with steps from PET-MAD (94 atoms): 164 s on 8 vCPUs (AMD EPYC).", "r²SCAN relaxations and responses to fields and strains, for 3 phases, in our DFT code (94 atoms): 6,581 s on 8 vCPUs (Intel Xeon).", "the phases relaxed again in PBEsol, in our DFT code, with steps from PET-MAD (94 atoms): 136 s on 8 vCPUs (AMD EPYC).", "PBEsol relaxations and responses to fields and strains, for 3 phases, in our DFT code (94 atoms): 2,777 s on 8 vCPUs (AMD EPYC).", "the phases relaxed again in LDA, in our DFT code, with steps from PET-MAD (94 atoms): 112 s on 8 vCPUs (AMD EPYC).", "LDA relaxations and responses to fields and strains, for 3 phases, in our DFT code (94 atoms): 2,626 s on 8 vCPUs (AMD EPYC).", "HSE06 relaxations and responses to fields and strains, for 3 phases, in our DFT code (94 atoms): 15,178 s on 16 vCPUs (AMD EPYC)."]}